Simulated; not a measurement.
{"material": "amorphous Y₀.₈Ga₀.₂O₁.₅ on monolayer MoS₂", "family": "amorphous insulators on monolayer channels", "design": {"channel": "MoS2", "host": "Y", "guest": "Ga", "share": 0.2, "nitrogen": 0}, "what": "one periodic stack of partly crystallised Y₀.₈Ga₀.₂O₁.₅ and monolayer MoS₂, with two interfaces", "formula": "Ga9Mo12Y37H8O73S24", "method": "A stack is periodic, with one perfect trigonal prismatic sheet of 12 formula units between the two faces of a film of the insulator. The film was melted and quenched alone by the learned potential PET-MAD, with every mass set to 25 u, and four hydrogens on each face, which extra anions balance (two H₂O in an oxide). Restraints kept it within 21 Å, the anions apart, and each hydrogen on an anion near its face. That potential, with D3's dispersion, laid the sheet on the film and set the stack's height. Then r²SCAN+rVV10 relaxed its atoms for up to about eight steps at Γ, and r²SCAN at one other k-point lined up the sheet and the film's middle by the potentials at their atoms. The insulator's edges are medians over 6 cells of the glass alone, which PET-MAD quenched and r²SCAN relaxed. They are from PBE0 with 1/ε∞ of exact exchange, in one snapshot of PET-MAD's zero-point and 300 K vibrations. The sheet is cut from the 2H crystal, as r²SCAN+rVV10 relaxes that. Its edges are the free sheet's in HSE06, each moved as spin–orbit coupling moves r²SCAN's. The code is our DFT code, but for the crystal, the spin–orbit shifts and the glass's ε∞, which are VASP's.", "check_against_measurements": {"summary": "This method failed its check, against 20 barriers for holes by photoemission on MoS₂ and WS₂ of one or more layers. A change of insulator was 1.31 eV off (root mean square), where 0.5 was allowed and predicting no change gives 1.28. The values were 1.0 eV off, and the worst, one each of TiO₂ and ZnO, 2.5 eV. Three changes of channel on silica were 0.95 eV off, against 0.57. Six conduction edges by internal photoemission were from 0.4 eV too low to 1.4 eV too high. These figures are from before hydrogen was tethered to the anions in the melt. The channel's gap, which the barrier for electrons subtracts, is unchecked, as are the density, the permittivity and the bonds.", "properties": {}}, "caveats": ["The barriers rest on the dipoles of the film's faces, which the potential and the assumed amount of hydrogen set, and the standard errors leave that out. The potential feels no long-range field, and nothing keeps a film unpolarised. So a stack's barriers are for the film's middle, between faces whose own can differ by 2 eV. An insulator that is grown on a sheet may meet it quite differently, and its screening of the sheet's gap isn't included.", "A stack has a gap if r²SCAN gives it over 0.3 eV at its one k-point. The others are averaged in, and the mean is unsound if they are the majority.", "By our own rule, a cell is partly crystallised if its cations' strongest Bragg peak is over half a perfect crystal's. Glassy ones have 0.15 to 0.4 of it, and some lie between.", "The hybrid's gaps of these glasses can miss those of real films by about 2 eV either way. Silica's is 9.9 eV against a measured 8.9 (Afanas'ev and Stesmans, 2000).", "The quick quench leaves defects in some films, such as molecules of water, or silicon with under four anions."], "this_stack": {"electron_barrier_ev": 2.982, "hole_barrier_ev": 0.464, "r2scan_gap_at_one_k_point_ev": 1.514}, "mean_of_all_stacks": {"electron_barrier_ev": 3.084, "hole_barrier_ev": 0.362, "percent_with_a_gap": 100.0}, "partly_crystallised": true, "strongest_bragg_peak_of_the_cations": 0.592, "closest_pair_across_without_hydrogen": {"atoms": "S–O", "angstrom": 2.86}, "hydrogens_on_no_anion": 0, "oxygens_with_two_or_more_hydrogens": 0, "quench_ps": 15.0, "structure_from_learned_potential": {"lattice_angstrom": [[11.0, 0.0, 0.0], [-5.5, 9.526, 0.0], [0.0, 0.0, 24.471]], "sites_fractional": [["Mo", 0.152, 0.6475, 0.0569], ["S", 0.819, 0.3132, 0.9935], ["S", 0.82, 0.3145, 0.1207], ["Mo", 0.3183, 0.9795, 0.058], ["S", 0.9858, 0.6484, 0.9938], ["S", 0.9859, 0.6477, 0.1208], ["Mo", 0.1518, 0.1459, 0.0586], ["S", 0.8202, 0.8152, 0.9942], ["S", 0.8206, 0.8154, 0.1217], ["Mo", 0.3196, 0.4816, 0.0582], ["S", 0.9865, 0.1465, 0.9938], ["S", 0.986, 0.1488, 0.1214], ["Mo", 0.4864, 0.8141, 0.0584], ["S", 0.1534, 0.48, 0.9934], ["S", 0.1482, 0.4803, 0.1193], ["Mo", 0.4866, 0.314, 0.0586], ["S", 0.153, 0.9811, 0.9944], ["S", 0.1524, 0.9798, 0.1218], ["Mo", 0.6534, 0.6496, 0.0581], ["S", 0.3195, 0.313, 0.9968], ["S", 0.3195, 0.3135, 0.1219], ["Mo", 0.8205, 0.9813, 0.0581], ["S", 0.4861, 0.6482, 0.9944], ["S", 0.4878, 0.6496, 0.1218], ["Mo", 0.6536, 0.1467, 0.0576], ["S", 0.3201, 0.8138, 0.9949], ["S", 0.3179, 0.8125, 0.1213], ["Mo", 0.8195, 0.4808, 0.0573], ["S", 0.4861, 0.1473, 0.9944], ["S", 0.487, 0.1466, 0.1209], ["Mo", 0.9866, 0.8149, 0.0577], ["S", 0.6509, 0.4824, 0.9952], ["S", 0.6538, 0.482, 0.1215], ["Mo", 0.9852, 0.3127, 0.0567], ["S", 0.6534, 0.9791, 0.9952], ["S", 0.6537, 0.9815, 0.1218], ["Y", 0.1988, 0.7357, 0.8062], ["O", 0.7992, 0.6997, 0.6091], ["O", 0.4088, 0.2031, 0.8085], ["Y", 0.0942, 0.8868, 0.7008], ["Y", 0.5348, 0.4749, 0.8479], ["O", 0.563, 0.4774, 0.274], ["Y", 0.1996, 0.4423, 0.8286], ["Ga", 0.4224, 0.4435, 0.3841], ["O", 0.3379, 0.5049, 0.336], ["O", 0.6148, 0.5882, 0.3912], ["Y", 0.2678, 0.4494, 0.592], ["O", 0.2762, 0.3924, 0.6784], ["Y", 0.7857, 0.6023, 0.6985], ["O", 0.8367, 0.0567, 0.3653], ["O", 0.4225, 0.1562, 0.5131], ["O", 0.2997, 0.9407, 0.6587], ["Y", 0.0721, 0.1873, 0.6691], ["O", 0.28, 0.6364, 0.6434], ["O", 0.0686, 0.9942, 0.6313], ["O", 0.7525, 0.2249, 0.3024], ["O", 0.5476, 0.7737, 0.3174], ["O", 0.3916, 0.3738, 0.4536], ["O", 0.1883, 0.5548, 0.7543], ["O", 0.312, 0.498, 0.2211], ["Y", 0.5722, 0.602, 0.4855], ["O", 0.9745, 0.6583, 0.8499], ["O", 0.6414, 0.6905, 0.8686], ["O", 0.3994, 0.8896, 0.5675], ["O", 0.2865, 0.9312, 0.4345], ["O", 0.0729, 0.8924, 0.5256], ["O", 0.6875, 0.1016, 0.5103], ["O", 0.2374, 0.9342, 0.7718], ["O", 0.4166, 0.9008, 0.2612], ["O", 0.5163, 0.2354, 0.6854], ["Y", 0.2689, 0.0639, 0.5801], ["Ga", 0.3343, 0.9957, 0.2894], ["Y", 0.0174, 0.0093, 0.3394], ["O", 0.3016, 0.3432, 0.8759], ["O", 0.1578, 0.6885, 0.5011], ["Y", 0.0558, 0.5202, 0.6834], ["O", 0.6545, 0.0288, 0.8777], ["O", 0.2993, 0.6456, 0.861], ["O", 0.138, 0.3996, 0.52], ["O", 0.703, 0.8269, 0.5108], ["Y", 0.6226, 0.9946, 0.5943], ["O", 0.5477, 0.9056, 0.4126], ["O", 0.4346, 0.8259, 0.7642], ["Y", 0.7575, 0.9462, 0.706], ["Ga", 0.4361, 0.7183, 0.3809], ["O", 0.4863, 0.5596, 0.5668], ["Y", 0.6145, 0.3147, 0.313], ["Y", 0.7601, 0.001, 0.453], ["O", 0.4059, 0.492, 0.7835], ["O", 0.6719, 0.1969, 0.793], ["O", 0.9753, 0.7427, 0.413], ["O", 0.922, 0.1477, 0.7348], ["Y", 0.4533, 0.0325, 0.7332], ["Y", 0.842, 0.7908, 0.8174], ["O", 0.8054, 0.5454, 0.328], ["Y", 0.649, 0.2907, 0.5127], ["O", 0.1489, 0.9143, 0.3078], ["Y", 0.397, 0.1564, 0.4189], ["Y", 0.059, 0.6837, 0.335], ["Y", 0.9673, 0.2887, 0.3381], ["O", 0.2243, 0.232, 0.5736], ["O", 0.0647, 0.6847, 0.6217], ["Y", 0.8337, 0.4374, 0.802], ["Y", 0.8331, 0.1308, 0.8184], ["O", 0.1348, 0.0597, 0.4195], ["Y", 0.379, 0.8391, 0.4805], ["O", 0.3544, 0.9198, 0.8681], ["O", 0.9685, 0.3551, 0.8344], ["O", 0.3964, 0.1703, 0.2483], ["Y", 0.339, 0.6741, 0.2734], ["Y", 0.612, 0.0044, 0.327], ["Ga", 0.2637, 0.7826, 0.6174], ["O", 0.0971, 0.5731, 0.2649], ["Ga", 0.6874, 0.6208, 0.3172], ["Y", 0.9614, 0.6403, 0.5406], ["O", 0.036, 0.3541, 0.6278], ["O", 0.3991, 0.2851, 0.3483], ["O", 0.7173, 0.2532, 0.5957], ["O", 0.8981, 0.427, 0.5009], ["O", 0.7218, 0.9006, 0.7936], ["O", 0.731, 0.5371, 0.5019], ["O", 0.8219, 0.4113, 0.7041], ["O", 0.567, 0.5535, 0.6843], ["Y", 0.5411, 0.1392, 0.8664], ["Y", 0.323, 0.3389, 0.2727], ["O", 0.0097, 0.665, 0.7384], ["Y", 0.9194, 0.2643, 0.5527], ["O", 0.096, 0.2024, 0.2964], ["O", 0.4697, 0.0887, 0.3431], ["Y", 0.403, 0.6324, 0.7153], ["Ga", 0.614, 0.6568, 0.6188], ["Ga", 0.2109, 0.0799, 0.8021], ["O", 0.9774, 0.4814, 0.3822], ["O", 0.5875, 0.7993, 0.647], ["O", 0.8108, 0.8115, 0.3043], ["Y", 0.5299, 0.811, 0.8487], ["O", 0.8687, 0.8205, 0.725], ["O", 0.7102, 0.5457, 0.7847], ["Y", 0.1628, 0.2338, 0.478], ["O", 0.1973, 0.1337, 0.7293], ["O", 0.6756, 0.3778, 0.8787], ["O", 0.6313, 0.3005, 0.4182], ["O", 0.946, 0.0976, 0.5078], ["O", 0.264, 0.7033, 0.3574], ["Ga", 0.1094, 0.8917, 0.4507], ["Y", 0.4095, 0.3354, 0.7233], ["O", 0.0368, 0.9976, 0.8325], ["O", 0.3847, 0.6391, 0.4501], ["Y", 0.8086, 0.5138, 0.4186], ["Y", 0.1272, 0.5109, 0.4473], ["O", 0.6332, 0.0627, 0.6814], ["Ga", 0.6886, 0.2533, 0.6692], ["Y", 0.9013, 0.9216, 0.5661], ["O", 0.8459, 0.0529, 0.6168], ["O", 0.0802, 0.3065, 0.4134], ["H", 0.0442, 0.5439, 0.2315], ["H", 0.2513, 0.4729, 0.1898], ["H", 0.7387, 0.8385, 0.3059], ["H", 0.4151, 0.1574, 0.2108], ["H", 0.2627, 0.2835, 0.9073], ["H", 0.721, 0.4143, 0.9134], ["H", 0.98, 0.6543, 0.8891], ["H", 0.3308, 0.8774, 0.904]]}, "structure_after_r2scan": {"lattice_angstrom": [[11.0, 0.0, 0.0], [-5.5, 9.526, 0.0], [0.0, 0.0, 24.471]], "sites_fractional": [["Mo", 0.1224, 0.5915, 0.0576], ["S", 0.788, 0.2578, 0.9937], ["S", 0.7898, 0.258, 0.1218], ["Mo", 0.289, 0.9249, 0.0588], ["S", 0.9551, 0.592, 0.9944], ["S", 0.956, 0.5907, 0.122], ["Mo", 0.122, 0.091, 0.0594], ["S", 0.7904, 0.7589, 0.9945], ["S", 0.7897, 0.7593, 0.1227], ["Mo", 0.2899, 0.426, 0.0583], ["S", 0.9565, 0.0905, 0.9941], ["S", 0.9546, 0.0923, 0.1222], ["Mo", 0.4562, 0.7584, 0.0584], ["S", 0.1238, 0.4253, 0.9935], ["S", 0.12, 0.4236, 0.1204], ["Mo", 0.4555, 0.2585, 0.0596], ["S", 0.1226, 0.9254, 0.995], ["S", 0.1227, 0.9247, 0.1231], ["Mo", 0.6234, 0.5936, 0.0586], ["S", 0.2884, 0.2565, 0.9962], ["S", 0.2886, 0.26, 0.1233], ["Mo", 0.7892, 0.9248, 0.0583], ["S", 0.4565, 0.5924, 0.9942], ["S", 0.4576, 0.5928, 0.1218], ["Mo", 0.6231, 0.0914, 0.0582], ["S", 0.2897, 0.7594, 0.9946], ["S", 0.2884, 0.7568, 0.1223], ["Mo", 0.7887, 0.4244, 0.0583], ["S", 0.4564, 0.0932, 0.9948], ["S", 0.4566, 0.0911, 0.1224], ["Mo", 0.9562, 0.7588, 0.0589], ["S", 0.6201, 0.4256, 0.996], ["S", 0.6236, 0.4263, 0.1228], ["Mo", 0.9551, 0.2577, 0.0571], ["S", 0.6225, 0.9241, 0.9945], ["S", 0.6228, 0.925, 0.1224], ["Y", 0.2058, 0.7506, 0.8063], ["O", 0.8075, 0.7134, 0.6046], ["O", 0.4079, 0.2314, 0.8136], ["Y", 0.0999, 0.8922, 0.6973], ["Y", 0.5465, 0.4906, 0.8465], ["O", 0.5754, 0.4996, 0.2747], ["Y", 0.2144, 0.4624, 0.8292], ["Ga", 0.4254, 0.4588, 0.3862], ["O", 0.3531, 0.5325, 0.3376], ["O", 0.6185, 0.6059, 0.3922], ["Y", 0.2744, 0.4643, 0.5925], ["O", 0.2869, 0.4087, 0.679], ["Y", 0.7964, 0.6135, 0.6954], ["O", 0.8516, 0.0809, 0.3651], ["O", 0.4265, 0.1637, 0.5114], ["O", 0.2927, 0.9351, 0.6505], ["Y", 0.0831, 0.2012, 0.6682], ["O", 0.2828, 0.6504, 0.6407], ["O", 0.0752, 0.0064, 0.6308], ["O", 0.7635, 0.2484, 0.3045], ["O", 0.5572, 0.7973, 0.3135], ["O", 0.4009, 0.39, 0.4554], ["O", 0.2001, 0.572, 0.7546], ["O", 0.2971, 0.5094, 0.2205], ["Y", 0.5792, 0.6191, 0.4857], ["O", 0.9824, 0.6715, 0.8506], ["O", 0.655, 0.7067, 0.8681], ["O", 0.4231, 0.9112, 0.5674], ["O", 0.294, 0.9388, 0.4352], ["O", 0.085, 0.9091, 0.5277], ["O", 0.6955, 0.1175, 0.5084], ["O", 0.2538, 0.9494, 0.7675], ["O", 0.4237, 0.9264, 0.2561], ["O", 0.518, 0.2376, 0.6836], ["Y", 0.278, 0.0776, 0.5812], ["Ga", 0.3407, 0.0147, 0.2895], ["Y", 0.0315, 0.0374, 0.339], ["O", 0.3279, 0.3913, 0.8882], ["O", 0.1855, 0.7066, 0.5239], ["Y", 0.065, 0.5346, 0.6836], ["O", 0.6561, 0.0406, 0.8755], ["O", 0.3113, 0.6662, 0.8611], ["O", 0.1428, 0.4115, 0.5213], ["O", 0.7073, 0.8457, 0.5116], ["Y", 0.6376, 0.0052, 0.5923], ["O", 0.561, 0.9212, 0.4106], ["O", 0.4471, 0.838, 0.7618], ["Y", 0.7701, 0.9587, 0.7051], ["Ga", 0.4424, 0.7308, 0.3778], ["O", 0.4911, 0.5763, 0.5659], ["Y", 0.6236, 0.3339, 0.315], ["Y", 0.7722, 0.0188, 0.4522], ["O", 0.4182, 0.5111, 0.7826], ["O", 0.6865, 0.2173, 0.7902], ["O", 0.9932, 0.743, 0.4257], ["O", 0.9337, 0.1609, 0.7342], ["Y", 0.4483, 0.0196, 0.7188], ["Y", 0.8536, 0.8033, 0.8149], ["O", 0.8156, 0.5654, 0.3318], ["Y", 0.6513, 0.3019, 0.5137], ["O", 0.1565, 0.9341, 0.3104], ["Y", 0.4029, 0.1687, 0.4185], ["Y", 0.0697, 0.7037, 0.3386], ["Y", 0.9802, 0.3128, 0.3403], ["O", 0.2318, 0.2458, 0.5739], ["O", 0.0504, 0.688, 0.6253], ["Y", 0.8473, 0.4559, 0.8002], ["Y", 0.8393, 0.1484, 0.8156], ["O", 0.1414, 0.0731, 0.4204], ["Y", 0.4052, 0.8661, 0.4811], ["O", 0.3513, 0.9367, 0.868], ["O", 0.9821, 0.371, 0.8335], ["O", 0.3994, 0.1901, 0.2488], ["Y", 0.3485, 0.7038, 0.2701], ["Y", 0.6233, 0.025, 0.3265], ["Ga", 0.2526, 0.7746, 0.5996], ["O", 0.1059, 0.6054, 0.2633], ["Ga", 0.6972, 0.6401, 0.3202], ["Y", 0.9562, 0.6558, 0.5434], ["O", 0.0447, 0.3681, 0.6282], ["O", 0.4032, 0.3021, 0.349], ["O", 0.7256, 0.2686, 0.5952], ["O", 0.9102, 0.4501, 0.5005], ["O", 0.7362, 0.9164, 0.7926], ["O", 0.7304, 0.5448, 0.5028], ["O", 0.8296, 0.424, 0.7032], ["O", 0.5775, 0.5618, 0.6813], ["Y", 0.5446, 0.1521, 0.8582], ["Y", 0.3363, 0.3658, 0.2736], ["O", 0.0148, 0.6748, 0.7418], ["Y", 0.9265, 0.2803, 0.554], ["O", 0.1093, 0.2302, 0.2962], ["O", 0.4778, 0.1058, 0.3427], ["Y", 0.4099, 0.6444, 0.7126], ["Ga", 0.6227, 0.6689, 0.6172], ["Ga", 0.2208, 0.0899, 0.798], ["O", 0.9932, 0.5011, 0.3837], ["O", 0.5999, 0.8122, 0.6465], ["O", 0.8229, 0.8323, 0.3112], ["Y", 0.5436, 0.8245, 0.8451], ["O", 0.8767, 0.8305, 0.7224], ["O", 0.7187, 0.5582, 0.7824], ["Y", 0.1732, 0.2512, 0.4797], ["O", 0.2109, 0.1462, 0.7261], ["O", 0.684, 0.3878, 0.877], ["O", 0.6359, 0.3134, 0.418], ["O", 0.9547, 0.1142, 0.5074], ["O", 0.2806, 0.7344, 0.3518], ["Ga", 0.1222, 0.911, 0.4535], ["Y", 0.4214, 0.3498, 0.723], ["O", 0.0504, 0.0047, 0.8302], ["O", 0.3882, 0.6592, 0.449], ["Y", 0.8177, 0.5234, 0.4214], ["Y", 0.1345, 0.5303, 0.4535], ["O", 0.6481, 0.0755, 0.6791], ["Ga", 0.6962, 0.2647, 0.6694], ["Y", 0.9126, 0.9405, 0.5657], ["O", 0.8609, 0.0709, 0.6165], ["O", 0.1013, 0.335, 0.4145], ["H", 0.0451, 0.5796, 0.232], ["H", 0.1994, 0.4657, 0.2106], ["H", 0.7511, 0.8601, 0.3122], ["H", 0.4164, 0.1744, 0.2114], ["H", 0.2894, 0.2919, 0.8929], ["H", 0.7339, 0.4258, 0.9107], ["H", 0.9863, 0.666, 0.8899], ["H", 0.3396, 0.8872, 0.9018]]}, "definitions": "The barrier for holes is the channel's valence edge less the insulator's, and that for electrons is the insulator's conduction edge less the channel's. By our own rule, the glass's valence edge passes over one filled level for every 20 anions, which in oxides usually puts it 0.2 to 0.7 eV under the highest, and with nitrogen can put it further. Its conduction edge passes over up to as many empty levels that are spread over fewer than ten atoms.", "run_times": ["r²SCAN and HSE06 on the channel in our DFT code, 2 runs (3 to 12 atoms): 8 to 30 s each on 16 vCPUs (AMD EPYC, Intel Xeon).", "melt, quench and vibrations of the glass with PET-MAD, 6 runs (100 atoms): 1,269 to 1,953 s each on 4 vCPUs (AMD EPYC).", "r²SCAN relaxation of the glass in our DFT code, 6 runs (100 atoms): 99 to 642 s each on 16 vCPUs (AMD EPYC, Intel Xeon).", "levels of the glass in our DFT code, once with HSE06 and twice with dielectric-dependent PBE0, 6 runs (100 atoms): 203 to 307 s each on 16 vCPUs (AMD EPYC).", "melt and quench of the film with PET-MAD, 16 runs (127 atoms): 789 to 1,970 s each on 4 vCPUs (AMD EPYC, Intel Xeon).", "relaxation of the sheet on the film with PET-MAD and D3, 16 runs (163 atoms): 282 to 699 s each on 4 vCPUs (AMD EPYC, Intel Xeon).", "r²SCAN+rVV10 relaxation of the stack in our DFT code, 16 runs (163 atoms): 71 to 140 s each on 16 vCPUs (AMD EPYC)."]}